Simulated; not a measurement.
{"formula": "MgCd2ZnO4", "space_group": "Imma", "property": "point defect", "of": {"defect": "Li on Cd's site", "site": ["Cd", "4a", 0, 0, 0]}, "method": {"name": "HSE06 supercell at one k-point, with the atoms held where r²SCAN left them after a search in PBEsol, and corrected for its size", "program": "VASP 6.6.1, with our DFT code for the band gap and the permittivities, and pydefect 0.10.1 for the correction", "known_error": "Only two deep acceptors' levels were checked, which were 0.06 and 0.13 eV deeper than measured."}, "notes": ["Charges from +1 to −1 were calculated, in a supercell of 96 atoms whose images lie 11.0 Å apart. There, at one mean-value k-point, away from Γ, VASP relaxed eleven defect structures with PBEsol, and then, with r²SCAN, the best at each charge that the defect held. A relaxation stops, often at its first step in the second functional, once it is predicted to gain under 4 meV more in the first or 8 meV in the second, and that gain is counted. One that runs out of steps may have up to 50 meV left. The size correction (after Kumagai and Oba) uses a static permittivity of 17.7 to 18.5 by axis. Of two sites it is on the one that is lowest at a charge of −1, by 0.09 eV in PBEsol. Its other charges were started only there, and on another site its levels may differ.", "This Li has no valence electron left to give once the defect's charge is −1, so at +1 the further holes are on the host's atoms. Only the nearest neighbours are listed, so longer bonds may be left out.", "The remaining notes are on the crystal's structure and ground state.", "The gap of an oxide of Zn, Cd, In or tetravalent Sn in r²SCAN is often half the real one."], "caution": "Some of these results are doubtful; see the notes after them.", "values": {"host_band_gap_eV": 1.92, "stable_charges": null, "transition_levels": [{"charges": "+1/-1", "above_valence_band_eV": null, "below_conduction_band_eV": null}]}, "structure": {"cell": {"a": 6.327, "b": 6.345, "c": 8.975}, "sites": [["Mg", "4c", 0.25, 0.25, 0.25], ["Cd", "4a", 0, 0, 0], ["Cd", "4d", 0.25, 0.25, 0.75], ["Zn", "4b", 0, 0, 0.5], ["O", "8h", 0, 0.0206, 0.2577], ["O", "8i", 0.2314, 0.25, 0.4894]], "relaxed_in": "r²SCAN", "starting_structure": "a calculated one from the Alexandria database"}, "ground_state": {"method": "r²SCAN", "program": "our DFT code", "energy_above_hull_meV_per_atom": 77, "magnetic_order": "none"}, "notes_on_the_results": {"notes": ["VASP then ran HSE06 on two of the defect's structures and on the perfect cell, with the atoms held. Those are the states that were stable in r²SCAN or might become so, and the hybrid hasn't tested any other charge. The valence-band top is the perfect cell's highest level, moved by r²SCAN's step from its k-point to the true top, and the gap of 1.9 eV is HSE06's by our DFT code.", "As the Fermi level rises through the gap, the defect's charge seems to go from +1 to −1. (+1/−1) isn't settled: at a charge of 0, the search for a trapped hole found only one that has at most a quarter of its orbital on any one atom, and whose depth this method can't give. Whatever that state's energy, the charges +1 and −1 cross 0.19 eV above the valence-band top and 1.73 eV below the conduction-band bottom, so the acceptor level is at least that deep. The charge of +1 may not be stable at all, since the state at a charge of 0 may lie lower.", "Counting from the valence-band top, the study from r²SCAN's energies, in the same gap, has (+1/−1) unsettled at 0.18 eV.", "At a charge of −1, it has 6 O at 2.28 to 2.34 Å, where Cd had 6 O at 2.32 Å. At a charge of +1, it has 6 O at 1.95 to 2.47 Å, where Cd had 6 O at 2.32 Å, and lies 0.4 Å off the site, and 2 O atoms have moved 0.8 to 0.9 Å towards the defect's site, and two O have formed a bond of 1.56 Å.", "At a charge of +1, HSE06 leaves a force of 0.9 eV/Å, net of any in the perfect cell, on an atom, so that state might gain up to some tenths of an eV by relaxing."]}, "run_times": {"this_property": ["Our DFT code, r²SCAN single point (16 atoms, 4×4×4 k-mesh): 14 s on 4 vCPUs (Intel Xeon Platinum 8488C).", "Our DFT code, HSE06 single point with band energies, 2 runs (16 atoms, 75 k-points): 45 s (bands at 3 k-points) and 59 s (bands at 1 k-point) on 16 vCPUs (AMD EPYC).", "Our DFT code, r²SCAN single point with band energies (16 atoms, 5×5×5 k-mesh, bands at 4 k-points): 6 s on 16 vCPUs (AMD EPYC).", "Our DFT code, r²SCAN DFPT Γ-point phonons, permittivity and Born charges with their ground state (16 atoms, 5×5×5 k-mesh, 7×7×7 k-mesh for the density and further k-points of its own for the field's response): 96 s on 16 vCPUs (AMD EPYC).", "pydefect, finite-size charge corrections, 19 runs: 1 to 3 s each on 4 vCPUs, summing to 41 s.", "Its runs, timed or not, include those on the perfect crystal, and the semilocal search for the defect's structures."]}}